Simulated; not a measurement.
{"formula": "MnPtAsO6", "space_group": "C2/c", "property": "Bader charges", "method": {"name": "r²SCAN+U (U = 1.7 eV on Mn), with Bader's analysis of the density", "program": "our DFT code", "known_error": "In our tests on over 100 crystals, our DFT code's and VASP's mean charges of an element differed by 0.01 e in the median, and by about 0.3 e at most, in perchlorates, where our DFT code's match a calculation with all the electrons."}, "notes": ["A Bader charge is not an oxidation state: in a salt it's usually smaller, and in an alloy it also counts how the atoms share the space.", "Our own script averages the atoms' charges, and gives any maximum of the density on a bond between two like atoms of a non-metal or metalloid to those atoms.", "Electrons between the atoms, as in an electride, count as an atom's unless the density has a maximum there.", "The values leave out spin–orbit coupling.", "The remaining notes are on the crystal's structure and ground state.", "r²SCAN+U can choose the wrong magnetic order, or give one to a crystal that really has none.", "With a U, an order of the d orbitals can distort a crystal far more than it really does."], "caution": "The crystal's structure or ground state is in some doubt; see the notes after the results.", "structure": {"cell": {"a": 5.048, "b": 8.452, "c": 8.714, "beta": 93.64}, "sites": [["Mn", "4a", 0, 0, 0], ["Pt", "4e", 0, 0.3307, 0.25], ["As", "4e", 0, 0.6634, 0.25], ["O", "8f", 0.139, 0.49, 0.6341], ["O", "8f", 0.1492, 0.1805, 0.6327], ["O", "8f", 0.1826, 0.1673, 0.1284]], "relaxed_in": "r²SCAN+U (U = 1.7 eV on Mn)", "starting_structure": "a calculated one from the Alexandria database"}, "values": {"mean_charges_e": {"Mn": 1.89, "Pt": 1.7, "As": 2.83, "O": -1.07}, "mean_basin_volumes_Å3": {"Mn": 8.5, "Pt": 12.0, "As": 5.9, "O": 11.0}}, "ground_state": {"method": "r²SCAN+U", "program": "our DFT code", "energy_above_hull_meV_per_atom": 50, "magnetic_order": "ferromagnetic", "kind_of_order_is_decided_in_this_method": false}, "notes_on_the_results": {"notes": ["The remaining notes are on the crystal's structure and ground state.", "The crystal's relaxation began in space group P-31c with 18 atoms in the primitive cell, and didn't keep that symmetry.", "The gap depends on the magnetic order: on the k-points of the final runs in r²SCAN+U, an order with opposed spins at +10.1 meV per Mn has a gap of about 0.3 eV, where the given order has none.", "The crystal comes out as a metal with its U, which suits insulators: a U favours moments, and an order of charges or orbitals that would open a gap can be missed."]}, "run_times": {"this_property": ["Our DFT code, r²SCAN+U single point with Bader charges (18 atoms, 500 k-points, spin-polarised): 68 s on 16 vCPUs (AMD EPYC)."]}}